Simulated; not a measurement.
{"material": "amorphous Sn₆₈In₂₁Al₁₁ oxide", "nominal_atomic_percent": {"Al": 3.87, "In": 7.39, "O": 64.79, "Sn": 23.94}, "how_its_cells_were_made": "The learned potential PET-MAD-S 1.6 cooled 6 melts of about 100 atoms (starting temperature 3400 to 3700 K) at 75 to 81 K/ps, with its pressure corrected to DFT's, to 45% of their starting temperature, and then to 300 K in a few ps. VASP, in r²SCAN+rVV10 without spin, then relaxed each glass's atoms and volume at 0 K. Springs kept the hot anions from pairing. So fast a quench leaves more disorder than a real glass has, and the composition may really crystallise or unmix.", "cell": "Number 2 of 6. One cell's values scatter about the glass's.", "atoms_in_the_cell": {"Al": 3, "In": 7, "O": 63, "Sn": 24}, "structure": {"method": "A learned potential's quench, last relaxed in r²SCAN+rVV10 by our DFT code.", "cubic_cell_side_angstrom": 10.678, "positions_angstrom": {"Al": [[2.85, 2.04, 5.49], [5.75, 6.8, 3.67], [5.78, 3.15, 0.27]], "In": [[1.48, 1.76, 10.5], [7.94, 6.68, 5.73], [7.5, 1.76, 6.04], [6.35, 4.61, 8.19], [1.16, 9.06, 9.81], [4.26, 6.33, 0.75], [9.39, 6.34, 9.17]], "O": [[3.3, 8.44, 5.23], [2.44, 5.74, 2.19], [3.59, 3.01, 4.02], [0.94, 3.25, 3.55], [5.25, 3.25, 9.25], [1.46, 3.8, 0.79], [3.17, 0.67, 6.81], [2.27, 0.56, 4.55], [4.48, 7.44, 2.56], [3.84, 10.08, 1.96], [7.83, 7.37, 10.09], [0.01, 0.12, 3.25], [1.57, 6.03, 4.88], [9.77, 5.72, 5.5], [10.52, 6.46, 2.56], [2.43, 1.67, 1.72], [5.12, 6.16, 9.46], [9.48, 2.3, 5.36], [0.21, 7.33, 10.37], [10.0, 10.01, 9.43], [6.88, 6.69, 2.14], [10.11, 1.94, 0.58], [8.42, 1.17, 2.45], [0.38, 5.54, 7.9], [8.63, 8.09, 4.23], [9.27, 8.88, 1.69], [0.47, 8.6, 5.3], [9.81, 5.01, 0.18], [8.38, 4.5, 8.65], [2.74, 2.63, 9.01], [7.66, 10.28, 0.19], [3.14, 5.52, 7.24], [1.49, 2.96, 6.42], [3.05, 8.03, 10.43], [6.71, 3.75, 6.26], [2.51, 0.0, 9.65], [0.44, 0.02, 6.96], [7.25, 4.13, 0.7], [9.21, 3.94, 3.05], [1.75, 8.21, 7.68], [9.49, 7.73, 7.37], [5.62, 8.53, 0.09], [5.37, 1.68, 1.14], [8.81, 1.21, 7.83], [6.39, 3.13, 3.41], [4.44, 5.72, 4.37], [6.14, 1.19, 7.45], [6.92, 5.49, 4.29], [8.43, 10.36, 5.77], [6.27, 0.7, 4.58], [7.39, 9.44, 8.18], [7.47, 2.15, 10.11], [1.64, 8.55, 2.85], [5.07, 0.39, 9.54], [4.58, 8.49, 8.08], [6.17, 7.91, 5.02], [0.14, 2.92, 8.85], [0.85, 10.34, 0.88], [6.88, 6.49, 7.46], [4.56, 4.25, 1.23], [4.15, 2.94, 6.41], [6.68, 9.7, 2.6], [2.38, 5.6, 9.81]], "Sn": [[4.05, 9.84, 0.04], [0.06, 5.02, 3.93], [10.56, 1.96, 7.07], [4.31, 1.72, 8.13], [7.46, 4.7, 2.54], [7.36, 8.4, 1.12], [9.32, 9.77, 7.51], [2.13, 9.76, 6.08], [2.04, 10.6, 2.62], [9.53, 0.01, 0.78], [7.04, 0.52, 9.13], [10.37, 8.45, 3.35], [9.98, 2.01, 3.4], [6.41, 1.14, 2.63], [9.07, 3.33, 10.13], [2.86, 3.56, 2.21], [0.55, 6.92, 6.47], [6.29, 7.84, 8.85], [3.34, 7.01, 8.53], [7.15, 9.51, 4.54], [5.19, 3.96, 4.94], [1.91, 4.25, 8.19], [0.93, 5.76, 0.7], [2.9, 7.13, 3.79]]}}, "density": {"method": "The volume that VASP's r²SCAN+rVV10 gave after the learned potential's quench.", "known_error": "It was 4% from the measured density (root mean square) in 45 oxide glasses and dense films.", "g_per_cm3": 6.47}, "thermal_conductivity": {"method": "Calculated by the harmonic theory of Allen and Feldman, in r²SCAN+rVV10 without spin, by our plane-wave PAW DFT code. That relaxed the cell's atoms again at its volume, to 0.003 eV/Å, and found its force constants by perturbation theory, at 500 eV and Γ. They were interpolated to 4×4×4 wavevectors, with the long-ranged forces of the Born charges. A mode's diffusivity sums its couplings to the others by the heat flux, and we gave that sum's delta function a Gaussian's standard deviation of 1.2 meV, which is four spacings of the lower half of the modes. The modes have Bose–Einstein statistics, and the structure is frozen at every temperature. Anharmonicity, the long free paths of sound waves, any electrons' heat and a film's interfaces are left out.", "known_error": "It usually reads low, and it failed its check on films. For about 55 bulk oxide glasses at room temperature, it gave a median 0.8 of the measured value, and 0.65 to 1.1 for eight in ten. About a quarter of those were measured as diffusivities, which we multiplied by our own heat capacities. For 19 oxide and nitride films the median was 0.8 too, but that range was 0.5 to 1.6, and it predicted the changes between one laboratory's films no better than assuming none. In–Zn and In–Ga–Zn oxides read 0.45 to 0.75, and no oxide of Hf or Zr could be checked. Other temperatures are nearly unchecked, and the cold values can be much lower still, as Si₃N₄'s was at 100 K.", "at_300_k_w_per_m_k": 0.775, "along_x_y_and_z_at_300_k_w_per_m_k": [0.797, 0.817, 0.712], "by_temperature_w_per_m_k": {"100 K": 0.416, "150 K": 0.556, "200 K": 0.655, "250 K": 0.725, "300 K": 0.775, "400 K": 0.838, "500 K": 0.873, "600 K": 0.893}}, "dielectric_response": {"method": "Perturbation theory in r²SCAN+rVV10 by our DFT code, on a shifted 2×2×2 mesh, with the ions' part from the harmonic modes at Γ. One soft mode can dominate that part in a cell.", "known_error": "These weren't themselves checked against measurements. In 356 oxide cells both constants were a median 2% above those of a method in VASP, whose static constant erred by about 25% against measured oxides. That one was 1.6 to 1.8 times too high for five of nine films with much La or Zr, and only 0.4 to 0.6 of the four highest measured constants, those of Nb₂O₅, SrTa₂O₆, LaLuO₃ and a bismuth borate.", "electronic_dielectric_constant": 4.22, "static_dielectric_constant": 14.7, "mean_born_charges_e": {"Al": 2.95, "In": 3.37, "O": -2.07, "Sn": 4.07}}, "run_times": ["r²SCAN+rVV10 relaxation, perturbation theory with a field and Allen–Feldman sums in our DFT code (97 atoms): 614 s on 16 vCPUs (AMD EPYC)."]}